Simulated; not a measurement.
{"formula": "AcRuO4Cl", "space_group": "C2/m", "property": "magnetic ground state among collinear orders", "method": {"name": "r²SCAN", "program": "dft", "known_error": "On insulators without a U in our tests, it told rightly whether a magnet has a net moment or is an antiferromagnet in 124 of 135, missed measured ordered moments by 0.4 μB on average, and gave an order to 9 of 22 that really have none."}, "notes": ["The moments are spins alone, and a site's is that within a sphere whose radius is about 0.4 of its atom's shortest bond. That holds only a third to three quarters of a 4d or 5d ion's spin.", "A label such as O1 counts that element's sites, in the structure's order.", "The values with spin–orbit coupling rest on a further run, with no atom moved and the spins started along c. All the others leave it out.", "The magnetic orders were compared without spin–orbit coupling, which is strong on Ru, and can change which is lowest."], "caution": "Some of these results are doubtful; see the notes after them.", "values": {"magnetic_order": "antiferromagnetic", "kind_of_order_is_decided_in_this_method": true, "net_moment_μB_per_formula_unit": 0.0, "site_moments_μB": {"Ru": [0.76, -0.76], "O1": [0.17, -0.17], "O2": [0.18, -0.18], "O3": [0.16, -0.16]}, "with_spin_orbit": {"sizes_of_spin_moments_μB": {"Ru": 0.76, "O": 0.17}}, "without_it_on_the_same_k_points": {"sizes_of_spin_moments_μB": {"Ru": 0.76, "O": 0.17}}, "list_of_orders": [{"order": "the ground state's order (spins opposed in all of the Ru–Ru pairs at 4.25 Å, all at 4.89 Å and none at 5.28 Å)", "energy_meV_per_magnetic_atom": -9.3}, {"order": "spins opposed in all of the Ru–Ru pairs at 4.25 Å, all at 4.89 Å and half at 5.28 Å", "energy_meV_per_magnetic_atom": -8.9}, {"order": "spins opposed in all of the Ru–Ru pairs at 4.25 Å, all at 4.89 Å and all at 5.28 Å", "energy_meV_per_magnetic_atom": -8.8}, {"order": "spins opposed in all of the Ru–Ru pairs at 4.25 Å, none at 4.89 Å and all at 5.28 Å", "energy_meV_per_magnetic_atom": -7.7}, {"order": "parallel spins", "energy_meV_per_magnetic_atom": 0}]}, "structure": {"cell": {"a": 10.782, "b": 7.66, "c": 7.194, "beta": 103.85}, "sites": [["Ac", "4i", 0.2227, 0, 0.125], ["Ru", "4i", 0.3659, 0, 0.7302], ["Cl", "4i", 0.022, 0, 0.7629], ["O", "4i", 0.2835, 0, 0.4913], ["O", "4i", 0.4696, 0, 0.2383], ["O", "8j", 0.1857, 0.3276, 0.1349]], "relaxed_in": "r²SCAN", "starting_structure": "a calculated one from the Alexandria database"}, "ground_state": {"method": "r²SCAN", "program": "dft", "energy_above_hull_meV_per_atom": 49}, "notes_on_the_results": {"notes": ["By their coarse meshes of k-points, the list's energies can be several meV off.", "Spins are opposed in all of the Ru–Ru pairs at 4.25 Å and in all at 4.89 Å. The spins form alternating (011) layers, 2.6 Å apart.", "This is the lowest state found from 13 collinear starts. The list's distances and energies, per Ru, are from rougher runs with fewer k-points, on the structure relaxed from parallel spins. With the full k-points, and relaxed only where that promised a gain, this state lies 9.3 meV per Ru below parallel spins. Relaxing this order promised next to no gain, so its structure is the one to which the parallel start relaxed. The list leaves out further states, from −5.9 up.", "Without a U, the gap in r²SCAN of a compound with moments on an open d shell can be several times too narrow."]}}